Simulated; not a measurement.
{"formula": "K3Cr(AsO4)2", "space_group": "P-3m1", "property": "orbital make-up of the electronic states", "method": {"name": "r²SCAN+U (U = 1 eV on Cr), with Löwdin's projections of the states", "program": "our DFT code", "known_error": "In our tests on eleven compounds of Cr to Ni, VASP's U, which acts on other orbitals than our DFT code's, gave the d states 1 to 9 points more of the valence edge, in one made the lowest empty state another band's, and moved the d states' centre up by up to 0.4 eV and the anion's p down by up to 0.6 in the five where those were compared, while another choice of orbitals often changes a share by 10 to 60% of itself."}, "notes": ["Our DFT code projects the states on free atoms' orbitals, made orthogonal by Löwdin's method, and our own script averages over energy, so counts and shares are approximate.", "A shell's centre is the mean energy of the middle 80% of its filled states, over all its element's atoms, and its marks are the means around their 10% and 90% points. Its count includes its share of the bonds, so a formally empty shell has one too.", "What a shell has below the lowest energy that is counted, as in the 2s bands of N, O and F, is left out, so its count can be short.", "Energies are from the valence-band top, and states are counted down to −12 eV, or −17 for K 3p and As 4s. A shell may have gaps between its marks, so its centre is a mean and needn't be a level. Weight in a distant band can pull a mark far out, and the centre too.", "The U lowers the filled states of the shell that it acts on and raises the empty ones, so these figures depend on its size.", "The shares of the highest filled and the lowest empty state are means over any states that are degenerate with them. Those within 0.3 eV can differ, since a flatter band nearby can outweigh that state.", "The rest of the states lies in shells that aren't named, such as most elements' outer s, or in no orbital, as between the atoms. Most metals' empty p shells aren't projected on, so their neighbours' counts and shares take in part of that weight.", "The remaining notes are on the crystal's structure and ground state.", "In our tests on oxides, the gap in r²SCAN with a U missed measured ones by 0.5 eV on average, and was about as often too wide as too narrow.", "r²SCAN+U can choose the wrong magnetic order, or give one to a crystal that really has none."], "structure": {"cell": {"a": 5.555, "c": 7.465}, "sites": [["K", "1a", 0, 0, 0], ["K", "2d", "1/3", "2/3", 0.2958], ["Cr", "1b", 0, 0, 0.5], ["As", "2d", "1/3", "2/3", 0.7367], ["O", "2d", "1/3", "2/3", 0.9568], ["O", "6i", 0.1669, 0.8331, 0.6599]], "relaxed_in": "r²SCAN+U (U = 1 eV on Cr)", "starting_structure": "a calculated one from the Alexandria database"}, "values": {"filled_shells": {"K 3p": {"electrons_per_atom": 6.0, "centre_eV": -11.61, "lower_mark_eV": -11.7, "upper_mark_eV": -11.5}, "Cr 3d": {"electrons_per_atom": 4.0, "centre_eV": -2.22, "lower_mark_eV": -5.4, "upper_mark_eV": -0.2}, "As 4s": {"electrons_per_atom": 0.5, "centre_eV": -8.65, "lower_mark_eV": -9.1, "upper_mark_eV": -7.6}, "As 4p": {"electrons_per_atom": 1.2, "centre_eV": -4.82, "lower_mark_eV": -6.2, "upper_mark_eV": -2.1}, "O 2p": {"electrons_per_atom": 5.1, "centre_eV": -2.48, "lower_mark_eV": -6.1, "upper_mark_eV": -0.6}}, "shares_within_0.3_eV_of_the_valence_band_top_percent": {"O 2p": 52, "Cr 3d": 44, "the rest": 4}, "shares_within_0.3_eV_of_the_conduction_band_bottom_percent": {"Cr 3d": 63, "O 2p": 16, "As 4s": 6, "As 4p": 1, "the rest": 14}, "shares_of_the_highest_filled_state_percent": {"O 2p": 53, "Cr 3d": 44, "the rest": 3}, "shares_of_the_lowest_empty_state_percent": {"Cr 3d": 63, "O 2p": 15, "As 4s": 7, "the rest": 14}}, "ground_state": {"method": "r²SCAN+U", "program": "our DFT code", "energy_above_hull_meV_per_atom": 41, "magnetic_order": "antiferromagnetic"}, "notes_on_the_results": {"notes": ["The highest energy at which K 3p holds most of the states is −11.44 eV, and the next band begins 2.05 eV above that."]}, "run_times": {"this_property": ["Our DFT code, r²SCAN+U single point with density of states (28 atoms, 5×5×5 k-mesh, 12×12×12 k-mesh for the density of states, spin-polarised): 4.8 min on 16 vCPUs (Intel Xeon)."]}}